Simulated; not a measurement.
{"formula": "PtCuIn", "space_group": "P4/nmm", "property": "orbital make-up of the electronic states", "method": {"name": "r²SCAN, with Löwdin's projections of the states", "program": "our DFT code", "known_error": "In our tests on 61 crystals, our DFT code and VASP agreed within 0.05 eV on a centre and 1 point on a share nine times in ten, but another choice of orbitals often changes a share by 10 to 60% of itself, and typically moves a centre by 0.1 eV, or by 0.3 for an early metal's d and 0.7 for a metal's p."}, "notes": ["Our DFT code projects the states on free atoms' orbitals, made orthogonal by Löwdin's method, and our own script averages over energy, so counts and shares are approximate.", "A shell's centre is the mean energy of the middle 80% of its filled states, over all its element's atoms, and its marks are the means around their 10% and 90% points. Its count includes its share of the bonds, so a formally empty shell has one too.", "Energies are from the Fermi level, and states are counted down to −12 eV, or −17 for In 5s and In 5p. A shell may have gaps between its marks, so its centre is a mean and needn't be a level. Weight in a distant band can pull a mark far out, and the centre too.", "Densities of states are of both spins, and are converged to about 5%, except beside narrow peaks and in dips. Those at the Fermi level are averaged over about 0.1 eV, so beside a steep edge they take in its tail.", "The rest of the states lies in shells that aren't named, such as most elements' outer s, or in no orbital, as between the atoms. Most metals' empty p shells aren't projected on, so their neighbours' counts and shares take in part of that weight.", "These states are calculated without spin–orbit coupling, which would split In 5p and Pt 5d."], "values": {"filled_shells": {"Pt 5d": {"electrons_per_atom": 9.1, "centre_eV": -3.44, "lower_mark_eV": -5.1, "upper_mark_eV": -1.6}, "Cu 3d": {"electrons_per_atom": 9.8, "centre_eV": -2.79, "lower_mark_eV": -4.4, "upper_mark_eV": -1.7}, "In 5s": {"electrons_per_atom": 1.2, "centre_eV": -6.09, "lower_mark_eV": -8.8, "upper_mark_eV": -1.6}, "In 5p": {"electrons_per_atom": 2.1, "centre_eV": -3.95, "lower_mark_eV": -7.6, "upper_mark_eV": -0.7}}, "states_at_the_fermi_level_per_eV_per_atom": 0.38, "mean_states_per_eV_per_atom_in_ranges_from_the_fermi_level": {"−1.5 to 0 eV": 0.44, "−0.3 to 0 eV": 0.33, "0 to 0.3 eV": 0.37, "0 to 1.5 eV": 0.35}, "shares_at_the_fermi_level_percent": {"In 5p": 28, "Pt 5d": 23, "In 5s": 14, "Cu 3d": 12, "the rest": 23}, "states_at_the_fermi_level_per_eV_per_atom_of_its_element": {"Pt 5d": 0.27, "Cu 3d": 0.13, "In 5s": 0.16, "In 5p": 0.32}}, "structure": {"origin_choice": 2, "cell": {"a": 3.861, "c": 6.735}, "sites": [["Pt", "2c", 0.25, 0.25, 0.2586], ["Cu", "2a", 0.75, 0.25, 0], ["In", "2c", 0.25, 0.25, 0.6673]], "relaxed_in": "r²SCAN", "starting_structure": "a calculated one from the Alexandria database"}, "ground_state": {"method": "r²SCAN", "program": "our DFT code", "energy_above_hull_meV_per_atom": 89, "magnetic_order": "none"}, "notes_on_the_results": {"notes": ["Within 1.5 eV of the Fermi level the density of states, per eV and atom and averaged over about 0.1 eV, is highest (0.76) at −1.45 eV. Within 1.5 eV of the Fermi level it is lowest (0.29) at −0.35 eV."]}, "run_times": {"this_property": ["Our DFT code, r²SCAN single point with density of states (6 atoms, 486 k-points, 2,890-point k-mesh for the density of states): 35 s on 4 vCPUs (AMD EPYC)."]}}